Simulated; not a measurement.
{"formula": "Sc2CuAuSn2", "space_group": "Pm", "property": "Bader charges", "method": {"name": "r²SCAN, with Bader's analysis of the density", "program": "our DFT code", "known_error": "In our tests on over 100 crystals, our DFT code's and VASP's mean charges of an element differed by 0.01 e in the median, and by about 0.3 e at most, in perchlorates, where our DFT code's match a calculation with all the electrons."}, "notes": ["Sites are numbered by element in the order of the structure's list, and are given only where an element's atoms differ by 0.05 e or more.", "A Bader charge is not an oxidation state: in a salt it's usually smaller, and in an alloy it also counts how the atoms share the space.", "Our own script averages the atoms' charges, and gives any maximum of the density on a bond between two like atoms of a non-metal or metalloid to those atoms.", "Electrons between the atoms, as in an electride, count as an atom's unless the density has a maximum there.", "The values leave out spin–orbit coupling."], "structure": {"cell": {"a": 7.773, "b": 4.477, "c": 14.86, "beta": 99.83}, "sites": [["Sc", "1a", 0, 0, 0], ["Sc", "1a", 0.2444, 0, 0.751], ["Sc", "1a", 0.493, 0, 0.5018], ["Sc", "1a", 0.7466, 0, 0.2443], ["Sc", "1b", 0.002, 0.5, 0.5025], ["Sc", "1b", 0.2451, 0.5, 0.2441], ["Sc", "1b", 0.4997, 0.5, 0.0022], ["Sc", "1b", 0.7552, 0.5, 0.7541], ["Cu", "1a", 0.1847, 0, 0.5646], ["Cu", "1a", 0.6868, 0, 0.0608], ["Cu", "1a", 0.9384, 0, 0.8148], ["Cu", "1b", 0.1852, 0.5, 0.0603], ["Au", "1a", 0.4332, 0, 0.3102], ["Au", "1b", 0.4364, 0.5, 0.814], ["Au", "1b", 0.6859, 0.5, 0.565], ["Au", "1b", 0.9356, 0.5, 0.3108], ["Sn", "1a", 0.1238, 0, 0.3808], ["Sn", "1a", 0.3709, 0, 0.1176], ["Sn", "1a", 0.6355, 0, 0.8791], ["Sn", "1a", 0.884, 0, 0.6309], ["Sn", "1b", 0.1162, 0.5, 0.8778], ["Sn", "1b", 0.3624, 0.5, 0.6236], ["Sn", "1b", 0.6228, 0.5, 0.375], ["Sn", "1b", 0.8719, 0.5, 0.118]], "relaxed_in": "r²SCAN", "starting_structure": "a calculated one from the Open Quantum Materials Database"}, "values": {"mean_charges_e": {"Sc": 1.6, "Cu": -0.92, "Au": -1.64, "Sn": -0.32}, "charges_of_unlike_sites_e": {"Sc1": 1.55, "Sc2": 1.6, "Sc3": 1.61, "Sc4": 1.62, "Sc5": 1.59, "Sc6": 1.62, "Sc7": 1.58, "Sc8": 1.6, "Sn1": -0.14, "Sn2": -0.52, "Sn3": -0.3, "Sn4": -0.31, "Sn5": -0.48, "Sn6": -0.32, "Sn7": 0.05, "Sn8": -0.51}, "mean_basin_volumes_Å3": {"Sc": 12.0, "Cu": 19.2, "Au": 28.2, "Sn": 28.0}}, "ground_state": {"method": "r²SCAN", "program": "our DFT code", "energy_above_hull_meV_per_atom": 11, "magnetic_order": "none"}, "run_times": {"this_property": ["Our DFT code, r²SCAN single point with Bader charges (24 atoms, 210 k-points): 74 s on 16 vCPUs (AMD EPYC)."]}}